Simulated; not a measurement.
{"formula": "ZnMn3O7·3H2O", "space_group": "R-3", "property": "lattice thermal conductivity", "of": {"temperature_K": 300}, "method": {"name": "the phonons' Boltzmann equation with three-phonon, four-phonon and isotope scattering but none by spins, and wave-like tunnelling between branches, on forces from r²SCAN+U+rVV10", "program": "The DFT code, phono3py 4.13 and FourPhonon 1.3, with our own scripts for the force constants", "known_error": "In our tests near 300 K, some in PBEsol, crystals that were too anharmonic for this method or had imaginary modes came out at 0.3 to 4 times the measured value."}, "notes": ["The forces are those of the ferromagnetic state that was calculated, at 0 K. Heat that the spins carry is left out, and so is their scattering of phonons. That scattering would lower the lattice's part, above all where the spins are disordered. In our test at 300 K, MnF₂, MnO and MnTe, and NiO and Fe₂O₃ with a U, came out at 0.7 to 1.4 times their measured conductivities, but Cr₂O₃ at 3.4 times.", "An element's sites are numbered in the order in which the structure lists them.", "Wavevectors q are in the reciprocal axes of the conventional cell.", "The remaining notes are on the crystal's structure and ground state.", "In our tests on oxides, the gap in r²SCAN with a U missed measured ones by 0.5 eV on average, and was about as often too wide as too narrow.", "r²SCAN+U+rVV10 can choose the wrong magnetic order, or give one to a crystal that really has none."], "caution": "Some of these results are doubtful; see the notes after them.", "values": {"conductivity_W_per_m_K": null}, "structure": {"cell": {"a": 7.527, "c": 20.405}, "sites": [["Zn", "6c", 0, 0, 0.1015], ["Mn", "18f", 0.0514, 0.2435, 0.666], ["O", "6c", 0, 0, 0.2871], ["O", "18f", 0.0445, 0.2389, 0.3812], ["O", "18f", 0.0544, 0.2595, 0.9488], ["O", "18f", 0.0647, 0.2493, 0.1649], ["H", "18f", 0.0221, 0.7121, 0.5215], ["H", "18f", 0.0032, 0.7739, 0.7925]], "relaxed_in": "r²SCAN+U+rVV10 (U = 1.7 eV on Mn)", "starting_structure": "a measured one from the Crystallography Open Database"}, "ground_state": {"method": "r²SCAN+U+rVV10", "program": "dft", "energy_above_hull_meV_per_atom": 0, "magnetic_order": "ferromagnetic", "kind_of_order_is_decided_in_this_method": false}, "notes_on_the_results": {"notes": ["The conductivity isn't settled, since at 300 K the calculated widths of its phonons are on average 77.5% of their frequencies, counting none as over 100%, and we trust this perturbation theory only up to 8%. Without four-phonon scattering, whose calculated rates are unsure once they are so high, the mean width would be 14.1%. The fitted force constants give no imaginary phonon.", "Much of the heat would pass by tunnelling between modes, which this method overestimates in a crystal of weakly bound layers, chains or molecules. The solution itself came to 1.55 W/(m K), as a mean over directions. That and the figures below may be far off, and count as no values. In our tests, crystals that were too anharmonic mostly came out at 0.4 to 0.9 times their measured conductivities, but CuI at 4 times. The force constants were fitted to the forces in 48 randomly displaced supercells, with Born charges found by perturbation theory with PBEsol+U, on the crystal as relaxed in that, with a U of 3.9 eV on Mn.", "By direction, the solution came to 1.23 W/(m K) in the plane of a and b, and 2.21 along c. The lowest isn't settled, since much of it is tunnelling between modes, which this method overestimates across weakly bound layers or chains.", "The heat capacity is 2.97 MJ/(m³ K). In displacements as large as classical thermal motion's, the cubic forces are 15% of the harmonic ones. The strongest bonds set that figure, which says little of a loosely held atom. Over all the modes, most of which carry little heat, the phonons' widths are on average 77.5% of their frequencies, and would be 14.1% without four-phonon scattering. Four-phonon collisions make 88% of the scattering of those that carry the heat.", "Half of the heat is carried by phonons below 149 cm⁻¹, and nine tenths below 599, in a spectrum that reaches 3591 and whose widest gap runs from 1610 to 3481. Half is carried by free paths of over 0.11 nm, in modes that hold 1.6% of the heat capacity. Half is carried by phonons that are faster than 2.5 km/s, and half by those that live longer than 0.05 ps. These medians follow whichever modes still carry the heat, so more scattering can raise them.", "By frequency, in steps of 100 cm⁻¹ from zero, the shares of the heat are 48, 8, 11, 1, 8, 14 and 8%, with 2% above 700. By branch, counted from the lowest at each wavevector, the first 6 carry 14, 18, 16, 1, 0 and 1%, and the other 114 together 50%.", "These are the 8 modes with the largest shares of the heat on this mesh of 225 wavevectors, each with its number of equivalent wavevectors, its frequency, speed and lifetime, and their joint share: branch 2 at q = (1/5, 0, 0), ×6, 47 cm⁻¹, 4.3 km/s, 0.08 ps, 4.5%; branch 3 at q = (0, 1/5, 1/3), ×6, 77 cm⁻¹, 5.9 km/s, 0.05 ps, 3.9%; branch 2 at q = (0, 0, 1/3), ×2, 14 cm⁻¹, 2.5 km/s, 1.3 ps, 3.6%; branch 1 at q = (0, 0, 1/3), ×2, 14 cm⁻¹, 2.5 km/s, 1.3 ps, 3.6%; branch 2 at q = (0, 1/5, 1/3), ×6, 51 cm⁻¹, 4.3 km/s, 0.08 ps, 3.6%; branch 3 at q = (1/5, 0, 1/3), ×6, 81 cm⁻¹, 6.5 km/s, 0.04 ps, 3.5%; branch 1 at q = (1/5, 0, 0), ×6, 26 cm⁻¹, 2.7 km/s, 0.15 ps, 3.2%; branch 1 at q = (0, 1/5, 1/3), ×6, 35 cm⁻¹, 3.0 km/s, 0.11 ps, 2.4%. The modes nearest Γ also stand for the longer waves that the mesh misses, so their shares, and those of the lowest frequencies, depend on the mesh. The four-phonon rates are sampled at random, so the lifetime and share of a mode that is scattered mostly that way can be far off.", "It would be 34% higher without four-phonon scattering, the same with one isotope of each element, and the same by relaxation times. Tunnelling between modes gives 98% of it, or 1.5 W/(m K), which is left out of the shares of the heat above. In grains of 100 nm, whose walls scatter every phonon, it is 1.55 W/(m K), or 100% as much. That includes 1.5 W/(m K) of tunnelling, which was calculated again with the walls' scattering added to the modes' widths. Of the heat in those grains, tunnelling aside, half is carried below 153 cm⁻¹ and nine tenths below 599, and the lowest three branches carry 47%. Tunnelling isn't calculated again for the mean values without four-phonon scattering and with one isotope of each element, but is held at 1.5 W/(m K).", "By the fitted force constants, the lowest optical mode at Γ is 117 cm⁻¹, moving the atoms mostly perpendicular to c, with 58% of its kinetic energy on O (49% on O4), 17% on Mn, 13% on Zn and 12% on H; and the lowest mode of the waves that double the cell, at q = (0, 0, 3/2), is 46 cm⁻¹, moving the atoms mostly perpendicular to c, with 53% of its kinetic energy on Mn, 34% on O (15% on O2 and 14% on O3) and 12% on Zn. A mode can be low because its atoms are heavy, so these shares needn't show which atom is held most loosely.", "At 300 K its phonons are strongly damped. Heat then also shifts their frequencies, which is left out, and can change the value by a third or more. The widths and the four-phonon share may be too high, and the conductivity too low, since the crystal has stiff bonds, with phonons up to 3591 cm⁻¹, and where such bonds swing, as in a molecular ion, this method can overstate four-phonon scattering. Hydrogen's zero-point motion is large, and its effect on the force constants is left out. In our test, r²SCAN gave LiH 1.5 times its measured conductivity, and NaH 3 times a pressed pellet's.", "A separate calculation of its harmonic spectrum, by frozen waves, found no imaginary mode at its own wavevectors.", "The remaining notes are on the crystal's structure and ground state.", "The magnetic order is undecided, since the lowest states are too close to rank with confidence.", "The gap depends on the order: in r²SCAN+U+rVV10 and on the same k-points, another state, with opposed spins and no net moment, has a gap that is 0.07 eV wider."]}, "run_times": {"this_property": ["Drawing of randomly displaced supercells: 4 s on 4 vCPUs (Intel Xeon).", "r²SCAN+U+rVV10 single point, 52 runs (spin-polarised): from 13 s (120 atoms, 4 k-points) to 92 s (200 atoms, 4 k-points) on 16 vCPUs, summing to 32 min.", "PBEsol+U single point (40 atoms, 3×3×3 k-mesh, spin-polarised): 17 s on 4 vCPUs (Intel Xeon).", "PBEsol+U relaxation, 2 runs (40 atoms, spin-polarised): 17 s (3×3×3 k-mesh, 10 steps) and 20 s (5×5×5 k-mesh, 2 steps) on 16 vCPUs (AMD EPYC).", "PBEsol+U single point with band energies, 3 runs (40 atoms, 5×5×5 k-mesh, spin-polarised): from 12 s (bands at 15 k-points) to 21 s (bands at 66 k-points) on 16 vCPUs (AMD EPYC), summing to 52 s.", "PBEsol+U DFPT permittivity and Born charges with their ground state (40 atoms, 4×4×4 k-mesh, further k-points of its own for the field's response, spin-polarised): 95 s on 16 vCPUs (AMD EPYC).", "phono3py and FourPhonon, phonon Boltzmann transport with three-phonon scattering and randomly sampled four-phonon processes, after a fit of force constants to given forces (40 atoms, 225 three-phonon q-points): 10 min on 16 vCPUs (Intel Xeon).", "Together these used 12 vCPU-hours."]}}